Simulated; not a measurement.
{"formula": "CaPtBi", "space_group": "P6_3mc", "property": "Bader charges", "method": {"name": "r²SCAN, with Bader's analysis of the density", "program": "our DFT code", "known_error": "In our tests on over 100 crystals, our DFT code's and VASP's mean charges of an element differed by 0.01 e in the median, and by about 0.3 e at most, in perchlorates, where our DFT code's match a calculation with all the electrons."}, "notes": ["A Bader charge is not an oxidation state: in a salt it's usually smaller, and in an alloy it also counts how the atoms share the space.", "Our own script averages the atoms' charges, and gives any maximum of the density on a bond between two like atoms of a non-metal or metalloid to those atoms.", "Electrons between the atoms, as in an electride, count as an atom's unless the density has a maximum there.", "The values leave out spin–orbit coupling."], "caution": "The crystal's structure or ground state is in some doubt; see the notes after the results.", "values": {"mean_charges_e": {"Ca": 1.39, "Pt": -1.27, "Bi": -0.13}, "mean_basin_volumes_Å3": {"Ca": 13.7, "Pt": 29.4, "Bi": 28.9}}, "structure": {"cell": {"a": 4.73, "c": 7.429}, "sites": [["Ca", "2a", 0, 0, 0], ["Pt", "2b", "1/3", "2/3", 0.1822], ["Bi", "2b", "1/3", "2/3", 0.7757]], "relaxed_in": "r²SCAN", "starting_structure": "a calculated one from the Alexandria database"}, "ground_state": {"method": "r²SCAN", "program": "our DFT code", "energy_above_hull_meV_per_atom": 58, "magnetic_order": "none"}, "notes_on_the_results": {"notes": ["The remaining notes are on the crystal's structure and ground state.", "The crystal lies 58 meV per atom above another structure of this formula, one built by analogy with a form of CaPdBi, in space group Pnma."]}, "run_times": {"this_property": ["Our DFT code, r²SCAN single point with Bader charges (6 atoms, 847 k-points): 20 s on 4 vCPUs (Intel Xeon)."]}}